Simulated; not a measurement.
{"formula": "Cs2CdNp3S8", "space_group": "Cm", "property": "electric field gradients and quadrupole couplings", "method": {"name": "r²SCAN+rVV10", "program": "dft", "known_error": "In our tests on 74 crystals, none a known magnet or with a U, 83 quadrupole couplings lay typically 10% from the measured ones, but small ones can be far off, and in four salts with nearly degenerate d orbitals Fe's Mössbauer splittings were mostly 1.6 to 3 times too large."}, "notes": ["The gradients are for atoms at rest. Vzz is the tensor's principal value of largest size. A coupling is the size of eQVzz/h, for the isotope's tabulated quadrupole moment Q (Stone, IAEA, INDC(NDS)-0833, 2021). A site's number counts its element's sites in the structure's order.", "Spin–orbit coupling is left out, which can move the gradients at and beside Np. In our tests it moved some heavy elements' by next to nothing, and Bi's in Bi₂Se₃ by over half.", "The gradients are those of the magnetic state, whose order, uneven filling of the orbitals or slight distortion can give a site a gradient or an asymmetry that the structure's symmetry forbids. Where it makes a site's atoms differ, the largest is given. An NQR line leaves out the hyperfine field of that order, which would split it.", "The remaining notes are on the crystal's structure and ground state.", "A partly filled 5f shell has several states in r²SCAN, and a calculation can end in one that is up to 0.1 eV per atom above the lowest, with another gap and another ranking of the magnetic orders. An order of the 5f electrons can distort a crystal far more here than it really does: in our tests it strained a cubic one by 3.5%.", "The ground state's moments on neptunium are the spins alone, without the orbital moments that spin–orbit coupling brings. The real moments on neptunium, and their order, may be quite different, or they may vanish.", "r²SCAN puts the filled 5f levels of neptunium too high and the empty ones too low, so the real gap may be much wider than r²SCAN's.", "r²SCAN+rVV10 can choose the wrong magnetic order, or give one to a crystal that really has none."], "caution": "Some of these results are doubtful; see the notes after them.", "structure": {"cell": {"a": 13.719, "b": 7.996, "c": 10.107, "beta": 123.18}, "sites": [["Cs", "2a", 0, 0, 0], ["Cs", "2a", 0.3167, 0, 0.031], ["Cd", "2a", 0.5126, 0, 0.5295], ["Np", "2a", 0.0057, 0, 0.4886], ["Np", "4b", 0.2575, 0.2528, 0.4929], ["S", "2a", 0.2448, 0, 0.6608], ["S", "2a", 0.2795, 0, 0.3332], ["S", "2a", 0.7375, 0, 0.6598], ["S", "2a", 0.7682, 0, 0.3169], ["S", "4b", 0.0246, 0.238, 0.3186], ["S", "4b", 0.4933, 0.269, 0.6755]], "relaxed_in": "r²SCAN+rVV10", "starting_structure": "a calculated one from the Alexandria database"}, "values": {"sites": {"Cs1": {"Vzz_1e21_V_per_m2": -12.1, "asymmetry": 0.12, "isotope": "133Cs", "quadrupole_coupling_size_MHz": 1.0, "highest_NQR_line_MHz": 0.214}, "Cs2": {"Vzz_1e21_V_per_m2": -13.1, "asymmetry": 0.06, "isotope": "133Cs", "quadrupole_coupling_size_MHz": 1.08, "highest_NQR_line_MHz": 0.232}, "Cd": {"Vzz_1e21_V_per_m2": -6.69, "asymmetry": 0.94}, "Np1": {"Vzz_1e21_V_per_m2": null}, "Np2": {"Vzz_1e21_V_per_m2": null}, "S1": {"Vzz_1e21_V_per_m2": 0.94, "asymmetry": 0.96, "Vzz_axis": "along b", "isotope": "33S", "quadrupole_coupling_size_MHz": 1.59, "highest_NQR_line_MHz": 0.907}, "S2": {"Vzz_1e21_V_per_m2": 3.26, "asymmetry": 0.31, "Vzz_axis": "towards a neighbouring Cd", "isotope": "33S", "quadrupole_coupling_size_MHz": 5.46, "highest_NQR_line_MHz": 2.78}, "S3": {"Vzz_1e21_V_per_m2": 3.56, "asymmetry": 0.14, "Vzz_axis": "towards a neighbouring Cd", "isotope": "33S", "quadrupole_coupling_size_MHz": 5.97, "highest_NQR_line_MHz": 3.0}, "S4": {"Vzz_1e21_V_per_m2": 0.68, "asymmetry": 0.45, "Vzz_axis": "along b", "isotope": "33S", "quadrupole_coupling_size_MHz": 1.15, "highest_NQR_line_MHz": 0.593}, "S5": {"Vzz_1e21_V_per_m2": 1.8, "asymmetry": 0.35, "Vzz_axis": "at 85° to its shortest bond (to Np)", "isotope": "33S", "quadrupole_coupling_size_MHz": 3.02, "highest_NQR_line_MHz": 1.54}, "S6": {"Vzz_1e21_V_per_m2": 3.41, "asymmetry": 0.21, "Vzz_axis": "towards a neighbouring Cd", "isotope": "33S", "quadrupole_coupling_size_MHz": 5.72, "highest_NQR_line_MHz": 2.88}}}, "ground_state": {"method": "r²SCAN+rVV10", "program": "dft", "energy_above_hull_meV_per_atom": 54, "magnetic_order": "antiferromagnetic", "kind_of_order_is_decided_in_this_method": false}, "notes_on_the_results": {"notes": ["In 10²¹ V/m², Vzz comes out as −8.79 (asymmetry 0.88) at Np1 and +15.7 (asymmetry 0.50) at Np2. That isn't given as a value, since the f shell may be partly filled, and this calculation can't be relied on for which of its orbitals are filled.", "By Löwdin's projections, S2's p orbital along the axis of Vzz holds 1.58 electrons, and the two across it 1.55 each on average; S3's p orbital along the axis of Vzz holds 1.58 electrons, and the two across it 1.57 each on average; S6's p orbital along the axis of Vzz holds 1.58 electrons, and the two across it 1.56 each on average. These counts move charge from anions to cations, so they compare only between sites with like neighbours, and to about 0.03 electron. In our tests an imbalance of under 0.2 electron followed the gradient poorly.", "Where the asymmetry is near 1, Vzz's sign and axis say little.", "The remaining notes are on the crystal's structure and ground state.", "The crystal's relaxation began in space group R3m with 14 atoms in the primitive cell, and didn't keep that symmetry.", "The magnetic order is undecided, since the states that were compared may fill their orbitals differently.", "An earlier run with moments ended about 15 meV per atom below the ground state that is given, in a state of the electrons that the final runs didn't find again. So the crystal's energy is probably too high by about that, and the differences between its magnetic orders are in doubt."]}, "run_times": {"this_property": ["r²SCAN+rVV10 single point with electric field gradients (28 atoms, 50 k-points, spin-polarised): 16 min on 16 vCPUs (Intel Xeon).", "r²SCAN+rVV10 single point (28 atoms, 50 k-points, spin-polarised): 17 min on 16 vCPUs (Intel Xeon).", "Together these used 8.8 vCPU-hours."]}}